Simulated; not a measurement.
{"formula": "MgAuGa", "space_group": "P-62m", "property": "pair of antisites", "of": {"defect": "Au and Ga on each other's sites", "charge": 0}, "method": {"name": "r²SCAN supercell, relaxed in a fixed cell", "program": "dft", "known_error": "It wasn't checked against measurement; in our tests larger cells changed it by up to 0.52 eV, and may change it by more where the two atoms aren't neighbours or leave their sites."}, "notes": ["Two nearby atoms of unlike elements, from among Au, Ga and Mg, were exchanged in a supercell of 54 atoms that repeats every 10.0 Å, and all atoms were relaxed in the fixed cell.", "An element's sites are numbered in the order in which the structure lists them.", "The values leave out spin–orbit coupling."], "structure": {"cell": {"a": 7.362, "c": 3.391}, "sites": [["Mg", "3f", 0.3824, 0, 0], ["Au", "1a", 0, 0, 0], ["Au", "2d", "1/3", "2/3", 0.5], ["Ga", "3g", 0.7177, 0, 0.5]], "relaxed_in": "r²SCAN", "starting_structure": "a measured one from the Crystallography Open Database"}, "values": {"energy_to_exchange_two_nearby_atoms_eV": 0.6}, "ground_state": {"method": "r²SCAN", "program": "dft", "energy_above_hull_meV_per_atom": 0, "magnetic_order": "none"}, "notes_on_the_results": {"notes": ["The cheapest pair is Au2–Ga (2.66 Å), whose exchange takes 0.60 eV.", "The mean distance to the atoms that were nearest to each site goes from 2.79 to 2.82 Å with Ga on Au2's site (6 Mg, 1 Au and 2 Ga, which end at 2.58 to 3.01 Å) and from 2.67 to 2.83 Å with Au on Ga's site (3 Au and 1 Ga, which end at 2.58 to 2.94 Å). The only distance that shortens by 0.4 Å or more, to under 3.6 Å, is Au–Ga, from 3.39 to 2.82 Å.", "A learned potential (PET-OMat) gave DFT its first guesses, and found no other low minimum by pushing the atoms around this pair, leaving aside any in which it goes back. Also relaxed: Au1–Ga (2.68 Å), 0.03 eV higher; Ga–Mg (3.04 Å), 0.24 eV higher; Ga–Mg (3.00 Å), 0.28 eV higher. Part of that comparison is only on the relaxation's coarser k-points. Further pairs were relaxed only with that potential, which puts Au1–Mg (2.82 Å) and Au2–Mg (2.85 Å) higher, though it can misrank them."]}, "run_times": {"this_property": ["The learned potential PET-OMat, relaxations of a supercell with an antisite pair (54 atoms, 6 defect positions): 39 s on 16 vCPUs (AMD EPYC).", "r²SCAN relaxation in a fixed cell, 5 runs (54 atoms, 3×3×3 k-mesh): from 54 s (4 steps) to 2.1 min (5 steps) on 16 vCPUs (AMD EPYC), summing to 7.4 min.", "r²SCAN single point, 4 runs: from 45 s (9 atoms, 1,050 k-points) to 4.7 min (54 atoms, 175 k-points) on 16 vCPUs (AMD EPYC), summing to 11 min.", "r²SCAN single point (9 atoms, 162 k-points): 13 s on 4 vCPUs (AMD EPYC).", "Together these used 5.2 vCPU-hours.", "Its runs, timed or not, include those on the perfect crystal."]}}